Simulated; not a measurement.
{"reaction": "[Ru(C₃H₄N₂)(H₂O)₅]²⁺ + C₃H₄N₂ ⇌ [Ru(C₃H₄N₂)₂(H₂O)₄]²⁺ + H₂O", "what": "Binding of C₃H₄N₂, to give Ru(II) with 2 × pyrazole, at a net charge of +2", "ligand": {"name": "pyrazole", "as_a_neutral_molecule": "C₃H₄N₂", "SMILES_without_its_movable_protons,_and_with_its_donors_numbered": "c1cc[n-:1][n:2]1"}, "about": "An equilibrium in water at 25 °C and infinite dilution, of the sort that decides what wet etches, cleans and polishes dissolve and keep in solution. A complex here has one central atom, and is given in its lowest form found, with whatever number of bound waters that has. Ions and ligands are crossed to fill series, so many of these species would really precipitate, polymerise or react further, or form too slowly to be seen, and none of that is considered.", "series": ["Binding of C₃H₄N₂, to give M(II) with 2 × pyrazole, at a net charge of +2", "Binding of L, with a charge of 0, to give Ru(II) with 2 × L, at a net charge of +2", "Binding of C₃H₄N₂, to give Ru(II) with n × pyrazole, at a net charge of +2"], "method": {"solvent": "There are two models of the water, both inside a continuum. The fuller one gives each solute 12 explicit outer waters, beyond any that are bound to its centre. The other has no outer waters. The continuum has no hydrogen bonds, and hydrates small or highly charged ions too weakly, so without outer waters a reaction that neutralises charge is often too favourable by many powers of ten.", "structures": "The learned potential OrbMol-v2, with a cheap continuum and corrections from DFT, searched the number of bound waters, the donors, the protons' places, the shape and the conformation. The lowest forms were then relaxed in B3LYP-D4 by PySCF, in C-PCM water with SMD's radii, with def2-SVP on H to F, def2-TZVP on heavier atoms (less the main groups' f functions), and diffuse functions on N, chalcogens and halogens. They were ranked by their free energy in ωB97M-V, the main method, less 8 kJ/mol for each bound water, which is our estimate of its gain from outer waters. The lowest was given outer waters, as were any close second and any likely form with one or two more bound waters, which may last only among outer ones. The lowest of those was then taken, by that method and the potential's vibrations, or by DFT's own where those were in doubt. It's used in every method. The model with no outer waters uses the form from which that cluster was begun, which needn't be its own lowest. Except under its clusters, a species is described below as it is with no outer waters.", "outer_waters": "The learned potential searched about 250 arrangements of the outer waters on that form, and B3LYP-D4 relaxed the whole of the likeliest cluster in which the solute keeps its protons and ligands. Its vibrations are from one-sided differences of DFT's forces, less the potential's estimate of their anharmonic error. A solute X has the chemical potential of X(H₂O)₁₂, less that of (H₂O)₁₂ at a twelfth of the liquid's concentration. One minimum so stands for the liquid's many arrangements. Bound waters may come off as it relaxes, which leaves more than 12 outer ones, and those further ones are subtracted at water's own chemical potential. The solute's conformation isn't searched again among the waters, so it may keep an inner hydrogen bond that they would really open. A free ligand, or an ion with only water's ligands, usually has the mean of two or three independent searches. Any CCSD(T) value with outer waters is ωB97M-V's, plus what CCSD(T) changes in the reaction without them, in which each proton is for this counted as H₃O⁺ less H₂O. There is none if a species has another form among the waters.", "free_energies": "All methods share the terms for nuclear motion: a rigid rotor with B3LYP-D4's unscaled harmonic vibrations, from differences of its forces, with Grimme's free-rotor entropy for modes under about 100 cm⁻¹. Small imaginary wavenumbers, which waters' nearly free turns often give, count as real. The terms include the spin's multiplicity and the symmetry number, which for a complex and its clusters is that of its donors on the nearest ideal polyhedron, halved if it's chiral and its ligand isn't. A linear complex has the whole molecule's, if that is larger. Other forms, conformers and orbital degeneracy aren't counted. Solutes are at 1 mol/L, and water is the pure liquid.", "energies": "Final energies are single points by PySCF, in the def2-TZVPD basis with density fitting, in SMD's continuum of water at 25 °C, with SMD18's radii for Br and I and at least 2 Å for each metal. Elements past Kr have def2's scalar-relativistic core potentials, and there is no other relativity, no spin–orbit coupling and no counterpoise correction. The second continuum is C-PCM, with 1.2 times the van der Waals radii (1.32 Å for H, and at least 2.4 Å for metals) and no surface tensions. The values in a vacuum are on the same structures. There most ions with two or more negative charges don't bind their last electrons, which only the basis holds in. ", "water": "With outer waters, a water molecule's chemical potential is the step from (H₂O)₁₂ to (H₂O)₁₃, by the means of about 16 searches of each. Without them, it's that of one molecule in the continuum, at 55.34 mol/L.", "properties": "Charges, spins and Wiberg's bond orders are of ωB97M-V's orbitals in SMD, in intrinsic atomic orbitals that are built on the free atoms' Hartree–Fock orbitals. The frontier levels are that calculation's too, where the lowest empty one is often a diffuse state, and the dipole is about the centre of mass.", "tests": "Of 464 species that were searched again with twice the starts, 13 came out over 14 kJ/mol lower with outer waters, which is 2.5 powers of ten in a constant, and 13 as much higher. The largest fall was 25 kJ/mol. Of 925 searches of outer waters on ions that had several, 1 ended over 25 kJ/mol above their middle one, or the lower of two. Such a stray is left out, but wouldn't be noticed in a complex with a ligand, which nearly always has only one. In 189 reactions with no outer waters, ωB97M-V/def2-QZVPPD was 2.9 kJ/mol from the main method on average (4.2% of their free energies' mean size). In 189 reactions with no outer waters, ωB97M-V by Psi4 was 0.9 kJ/mol from the main method on average (1.3% of their free energies' mean size).", "runs": "The runs below include those on rival forms, whose warnings needn't apply to the forms that are used."}, "results": [{"model": "with 12 outer waters", "equation": "[Ru(C₃H₄N₂)(H₂O)₅]²⁺ + C₃H₄N₂ ⇌ [Ru(C₃H₄N₂)₂(H₂O)₄]²⁺ + H₂O", "known_error": "Against 553 binding constants that were measured, or follow from measured constants, ωB97M-V's values with 12 outer waters were 2.5 powers of ten off on average (50% of their mean size), with a mean error of +1.8. The other methods' average misses were: PBE0-D3(BJ) 3.3, r²SCAN-D4 2.9, CCSD(T) 2.5 (on 131). Between like-charged cases that differ only in the ion or the ligand, the 2741 changes were off by 67% of their measured mean size, and 92% of the 1754 of a power of ten or more had the right sign. Within one oxidation state, the 2708 changes were off by 67% of their measured mean size, and 92% of the 1736 of a power of ten or more had the right sign. The check of ωB97M-V, whose marks were 2 powers of ten, 50% and 85%, was missed. For the 270 with a ligand that we class, like this one, as binding by one donor, the mean error was +0.3, with a standard deviation of 1.9. For the 78 with this case's charges, the mean error was +2.4, with a standard deviation of 1.8. Too few have this ion or this ligand to give an error for those.", "scatter": "Independent searches of one solute's outer waters scatter by about 6 kJ/mol, which here is a standard deviation of about 1.5 in the value.", "log₁₀ K of binding": {"ωB97M-V": 8.0, "PBE0-D3(BJ)": 8.1, "r²SCAN-D4": 10.0}, "agreement": "The 3 methods agree in sign, and span 2.0, or 25% of ωB97M-V's value. They share the structures and the model of the water, whose errors aren't in that spread."}, {"model": "with no outer waters", "equation": "[Ru(C₃H₄N₂)(H₂O)₅]²⁺ + C₃H₄N₂ ⇌ [Ru(C₃H₄N₂)₂(H₂O)₄]²⁺ + H₂O", "known_error": "Against 553 binding constants that were measured, or follow from measured constants, ωB97M-V's values with no outer waters were 9.3 powers of ten off on average (185% of their mean size), with a mean error of +9.3. The other methods' average misses were: PBE0-D3(BJ) 10.0, r²SCAN-D4 10.1, LC-ωPBE-D3(BJ) 10.4, CCSD(T) 9.1 (on 188). Between like-charged cases that differ only in the ion or the ligand, the 2741 changes were off by 121% of their measured mean size, and 93% of the 1754 of a power of ten or more had the right sign. Within one oxidation state, the 2708 changes were off by 120% of their measured mean size, and 93% of the 1736 of a power of ten or more had the right sign. The check of ωB97M-V, whose marks were 2 powers of ten, 50% and 85%, was missed. For the 270 with a ligand that we class, like this one, as binding by one donor, the mean error was +6.9, with a standard deviation of 5.1. For the 78 with this case's charges, the mean error was +4.3, with a standard deviation of 3.5. Too few have this ion or this ligand to give an error for those.", "log₁₀ K of binding": {"ωB97M-V": 8.2, "PBE0-D3(BJ)": 9.4, "r²SCAN-D4": 10.9, "LC-ωPBE-D3(BJ)": 8.7}, "agreement": "The 4 methods agree in sign, and span 2.7, or 33% of ωB97M-V's value. They share the structures and the model of the water, whose errors aren't in that spread.", "in_another_continuum": {"ωB97M-V in C-PCM": 9.0}}], "free_energy's_parts_kJ_per_mol": {"ωB97M-V energy in a vacuum": -125.7, "ωB97M-V SMD solvation": 59.3, "B3LYP-D4 nuclear motion, with spin and symmetry": 19.7, "total with no outer waters": -46.7, "ωB97M-V change to the model with outer waters": 0.9, "total with 12 outer waters": -45.7}, "species": [{"species": "[Ru(C₃H₄N₂)(H₂O)₅]²⁺", "spin": "singlet", "spins_tried": ["singlet"], "coordination_number": 6, "shape": "octahedral", "opposite_each_other": ["H₂O and H₂O", "H₂O and H₂O", "H₂O and ring N of C₃H₄N₂"], "bonds_to_the_centre": [{"donor": "ring N of C₃H₄N₂", "B3LYP-D4_lengths_Å": [2.029], "ωB97M-V_bond_orders": [0.47]}, {"donor": "H₂O", "B3LYP-D4_lengths_Å": [2.134, 2.137, 2.138, 2.139, 2.175], "ωB97M-V_bond_orders": [0.29, 0.29, 0.29, 0.29, 0.24]}], "ωB97M-V_charges_e": {"Ru": 0.91, "C₃H₄N₂": 0.23, "H₂O, on average": 0.17}, "the_ligands'_movable_protons_are_on": {"ring N": 1}, "most_positive_proton": {"on": "O", "ωB97M-V_charge_e": 0.437, "B3LYP-D4_bond_length_Å": 0.972}, "ωB97M-V_levels_eV": {"highest filled": -8.144, "lowest empty": 0.381}, "ωB97M-V_dipole_D": 9.28, "ωB97M-V_SMD_solvation_energy_kJ_per_mol": -847.7, "B3LYP-D4_zero_point_energy_kJ_per_mol": 525.9, "symmetry_number": 4, "searched": {"relaxations by the learned potential": 528, "constitutions ranked by DFT": 15, "forms that DFT began to relax": 5}, "its_clusters_with_outer_waters": [{"hydrogen_bonds_given_to_the_outer_waters": 11, "hydrogen_bonds_taken_from_them": 5, "ωB97M-V_charge_on_them_e": 0.52, "B3LYP-D4_bonds_to_the_centre_Å": {"ring N of C₃H₄N₂": [2.028], "H₂O": [2.148, 2.152, 2.158, 2.159, 2.193]}, "ωB97M-V_chemical_potential_less_that_with_no_outer_waters_kJ_per_mol": -32.5}]}, {"species": "C₃H₄N₂", "spin": "singlet", "the_ligands'_movable_protons_are_on": {"ring N": 1}, "most_positive_proton": {"on": "N", "ωB97M-V_charge_e": 0.366, "B3LYP-D4_bond_length_Å": 1.018}, "ωB97M-V_most_negative_donor's_charge_e": -0.34, "ωB97M-V_levels_eV": {"highest filled": -9.419, "lowest empty": 1.356}, "ωB97M-V_dipole_D": 3.29, "ωB97M-V_SMD_solvation_energy_kJ_per_mol": -28.4, "B3LYP-D4_zero_point_energy_kJ_per_mol": 186.8, "symmetry_number": 1, "searched": {"relaxations by the learned potential": 132, "constitutions ranked by DFT": 1, "forms that DFT began to relax": 1}, "its_clusters_with_outer_waters": [{"hydrogen_bonds_given_to_the_outer_waters": 1, "hydrogen_bonds_taken_from_them": 2, "ωB97M-V_charge_on_them_e": -0.06, "ωB97M-V_chemical_potential_less_that_with_no_outer_waters_kJ_per_mol": 16.0}, {"hydrogen_bonds_given_to_the_outer_waters": 1, "hydrogen_bonds_taken_from_them": 2, "ωB97M-V_charge_on_them_e": -0.07, "ωB97M-V_chemical_potential_less_that_with_no_outer_waters_kJ_per_mol": 16.1}, {"hydrogen_bonds_given_to_the_outer_waters": 1, "hydrogen_bonds_taken_from_them": 2, "ωB97M-V_charge_on_them_e": -0.06, "ωB97M-V_chemical_potential_less_that_with_no_outer_waters_kJ_per_mol": 13.5}]}, {"species": "[Ru(C₃H₄N₂)₂(H₂O)₄]²⁺", "spin": "singlet", "spins_tried": ["singlet"], "coordination_number": 6, "shape": "octahedral", "opposite_each_other": ["H₂O and H₂O", "H₂O and ring N of C₃H₄N₂", "H₂O and ring N of C₃H₄N₂"], "bonds_to_the_centre": [{"donor": "ring N of C₃H₄N₂", "B3LYP-D4_lengths_Å": [2.025, 2.027], "ωB97M-V_bond_orders": [0.47, 0.47]}, {"donor": "H₂O", "B3LYP-D4_lengths_Å": [2.132, 2.142, 2.174, 2.182], "ωB97M-V_bond_orders": [0.3, 0.29, 0.24, 0.23]}], "ωB97M-V_charges_e": {"Ru": 0.86, "C₃H₄N₂, on average": 0.24, "H₂O, on average": 0.17}, "the_ligands'_movable_protons_are_on": {"ring N": 2}, "most_positive_proton": {"on": "O", "ωB97M-V_charge_e": 0.436, "B3LYP-D4_bond_length_Å": 0.972}, "ωB97M-V_levels_eV": {"highest filled": -8.007, "lowest empty": 0.454}, "ωB97M-V_dipole_D": 9.4, "ωB97M-V_SMD_solvation_energy_kJ_per_mol": -786.0, "B3LYP-D4_zero_point_energy_kJ_per_mol": 652.8, "symmetry_number": 2, "searched": {"relaxations by the learned potential": 220, "constitutions ranked by DFT": 5, "forms that DFT began to relax": 8}, "B3LYP-D4_harmonic_wavenumbers_cm⁻¹": "17 41 57 76 104 112 114 127 133 136 140 172 176 178 214 226 235 249 266 291 301 363 368 386 402 502 517 563 568 572 597 630 632 651 659 686 690 706 746 767 768 867 870 920 920 921 922 961 964 1052 1055 1066 1070 1136 1139 1189 1192 1286 1288 1393 1396 1452 1452 1506 1507 1561 1562 1588 1593 1600 1609 3262 3263 3271 3272 3282 3282 3589 3590 3727 3729 3738 3739 3797 3801 3810 3811", "B3LYP-D4_atoms_Å": "Ru 0.000 0.000 0.000; C -0.015 -3.258 -2.598; C 1.345 -3.302 -2.323; C 1.575 -2.231 -1.435; N 0.428 -1.582 -1.190; N -0.523 -2.218 -1.900; H -0.652 -3.874 -3.229; H 2.074 -4.009 -2.710; H 2.499 -1.904 -0.964; C -2.554 -1.695 2.830; C -1.907 -2.876 2.492; C -0.969 -2.511 1.506; N -1.044 -1.195 1.262; N -2.010 -0.717 2.071; H -3.348 -1.476 3.541; H -2.087 -3.867 2.900; H -0.254 -3.127 0.966; O 1.175 1.289 -1.299; O -1.763 0.338 -1.169; O 1.746 -0.287 1.190; O -0.502 1.704 1.266; H -1.479 -1.866 -1.881; H -2.206 0.282 2.082; H 1.177 1.024 -2.233; H 0.895 2.219 -1.298; H -2.555 0.562 -0.651; H -1.670 1.056 -1.818; H 1.802 -1.171 1.590; H 2.574 -0.181 0.693; H 0.173 1.907 1.935; H -0.639 2.535 0.782", "its_clusters_with_outer_waters": [{"hydrogen_bonds_given_to_the_outer_waters": 10, "hydrogen_bonds_taken_from_them": 3, "ωB97M-V_charge_on_them_e": 0.47, "B3LYP-D4_bonds_to_the_centre_Å": {"ring N of C₃H₄N₂": [2.03, 2.03], "H₂O": [2.126, 2.153, 2.182, 2.194]}, "ωB97M-V_chemical_potential_less_that_with_no_outer_waters_kJ_per_mol": -25.4}], "the_first_cluster's_B3LYP-D4_atoms_Å": "Ru 0.000 0.000 0.000; C -0.024 -3.190 -2.713; C 1.340 -2.930 -2.773; C 1.540 -1.847 -1.896; N 0.374 -1.473 -1.347; N -0.562 -2.301 -1.850; H -0.646 -3.931 -3.209; H 2.088 -3.449 -3.367; H 2.456 -1.319 -1.644; C -2.255 -2.326 2.655; C -1.287 -3.280 2.374; C -0.396 -2.643 1.489; N -0.800 -1.385 1.250; N -1.931 -1.212 1.962; H -3.138 -2.350 3.290; H -1.230 -4.297 2.754; H 0.503 -3.026 1.013; O 0.832 1.494 -1.355; O -1.892 0.412 -0.878; O 1.932 -0.364 0.878; O -0.351 1.628 1.428; H -1.554 -2.217 -1.569; H -2.408 -0.296 1.987; H 0.764 1.209 -2.299; H 0.315 2.328 -1.250; H -2.340 1.228 -0.541; H -1.817 0.580 -1.852; H 1.977 0.090 1.750; H 2.632 0.059 0.330; H 0.355 1.639 2.115; H -0.325 2.486 0.947; O -3.303 2.636 -0.214; H -3.437 2.319 0.710; H -4.067 2.313 -0.752; O -3.320 -1.921 -1.097; H -3.738 -1.654 -1.941; H -2.950 -1.067 -0.783; O -0.718 3.551 -0.494; H -0.611 4.512 -0.546; H -1.687 3.372 -0.503; O 3.596 1.034 -3.767; H 3.685 1.080 -2.787; H 3.951 1.875 -4.092; O -4.173 -0.449 -3.356; H -3.312 -0.041 -3.597; H -4.607 -0.668 -4.195; O 0.919 0.575 -3.968; H 0.921 -0.395 -3.923; H 1.881 0.816 -4.006; O -5.276 1.626 -1.840; H -4.935 0.870 -2.374; H -6.033 1.267 -1.353; O 1.686 1.134 3.183; H 1.450 0.701 4.020; H 2.376 1.776 3.412; O -3.858 2.152 4.747; H -3.895 3.110 4.894; H -3.298 1.818 5.466; O -2.988 1.448 2.218; H -2.033 1.660 2.126; H -3.253 1.717 3.127; O -1.806 0.992 -3.533; H -2.042 1.926 -3.644; H -0.871 0.924 -3.823; O 3.465 1.113 -0.948; H 2.550 1.467 -1.068; H 3.977 1.833 -0.549"}], "run_times": ["a search by a learned potential (OrbMol-v2, with a cheap continuum), with single points by B3LYP-D4 in C-PCM water in PySCF, 3 runs (3 to 25 atoms): 18 to 425 s each on 8 vCPUs (AMD EPYC).", "relaxation of the likeliest forms by B3LYP-D4 in C-PCM water, in PySCF (25 atoms): 729 s on 8 vCPUs (AMD EPYC).", "a search by a learned potential (OrbMol-v2, with a cheap continuum), with single points and forces by B3LYP-D4 in C-PCM water in PySCF, 2 runs (25 atoms): 364 to 499 s each on 8 vCPUs (AMD EPYC, Intel Xeon).", "relaxation of the likeliest forms by B3LYP-D4 in C-PCM water, in PySCF, 2 runs (3 to 9 atoms): 17 to 26 s each on 4 vCPUs (AMD EPYC).", "vibrations by B3LYP-D4 in C-PCM water, in PySCF, 2 runs (3 to 9 atoms): 5 to 80 s each on 4 vCPUs (AMD EPYC, Intel Xeon).", "def2-TZVPD single points in PySCF, in four functionals in SMD water, and in ωB97M-V also in C-PCM and a vacuum, 6 runs (3 to 25 atoms): 11 to 1,045 s each on 4 vCPUs (AMD EPYC, Intel Xeon).", "vibrations by B3LYP-D4 in C-PCM water, in PySCF, 2 runs (25 to 31 atoms): 642 to 1,844 s each on 16 vCPUs (Intel Xeon).", "a search of outer waters by a learned potential (OrbMol-v2, with a cheap continuum), 5 runs (45 to 67 atoms): 702 to 1,701 s each on 32 vCPUs (AMD EPYC, Intel Xeon).", "relaxation with outer waters by B3LYP-D4 in C-PCM water, in PySCF, 4 runs (45 to 61 atoms): 387 to 1,029 s each on 16 vCPUs (AMD EPYC, Intel Xeon).", "vibrations with outer waters by B3LYP-D4 in C-PCM water, in PySCF, 10 runs (45 to 67 atoms): 1,292 to 4,223 s each on 32 vCPUs (AMD EPYC, Intel Xeon).", "def2-TZVPD single points in PySCF, in three functionals in SMD water, 2 runs (61 to 67 atoms): 1,459 to 2,752 s each on 32 vCPUs (AMD EPYC).", "def2-TZVPD single points in PySCF, in three functionals in SMD water, 3 runs (45 atoms): 629 to 768 s each on 16 vCPUs (AMD EPYC).", "a search by a learned potential (OrbMol-v2, with a cheap continuum), with single points and forces by B3LYP-D4 in C-PCM water in PySCF (31 atoms): 750 s on 16 vCPUs (AMD EPYC).", "relaxation of the likeliest forms by B3LYP-D4 in C-PCM water, in PySCF (31 atoms): 1,554 s on 16 vCPUs (AMD EPYC).", "def2-TZVPD single points in PySCF, in four functionals in SMD water, and in ωB97M-V also in C-PCM and a vacuum, 3 runs (31 atoms): 1,056 to 1,136 s each on 8 vCPUs (AMD EPYC).", "relaxation with outer waters by B3LYP-D4 in C-PCM water, in PySCF (67 atoms): 840 s on 32 vCPUs (AMD EPYC)."]}